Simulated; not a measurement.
{"formula": "AgSnSbTe3", "space_group": "P2_1/m", "property": "Mössbauer parameters", "of": {"nucleus": "121Sb"}, "method": {"name": "r²SCAN+rVV10", "program": "dft", "known_error": "In our tests its isomer shifts missed 16 measured ones by 0.5 mm/s on average, and its quadrupole couplings missed 83 measured ones of various elements, three of them Sb's, by 10% in the median."}, "notes": ["The parameters are for atoms at rest. Velocities are for the γ ray of 37.13 keV. The coupling is eQVzz, for the ground level's tabulated quadrupole moment Q of −543 mb (Stone, IAEA, INDC(NDS)-0833, 2021).", "The isomer shift is against InSb, from the density at the nucleus by a straight line that is fitted to the measured shifts of 16 sites. In our tests that line put InSb itself at +0.47 mm/s, and not at zero. How well it ranks similar crystals hasn't been tested.", "Spin–orbit coupling is left out, which can move the gradients at and beside Sn, Sb and Te. In our tests it moved some heavy elements' by next to nothing, and Bi's in Bi₂Se₃ by over half.", "The remaining notes are on the crystal's structure and ground state.", "r²SCAN+rVV10 puts Cu's and Ag's filled d levels too high, so such a compound's gap is typically 0.6 to 1.1 eV too narrow, and can close."], "structure": {"cell": {"a": 8.74, "b": 4.293, "c": 9.81, "beta": 101.67}, "sites": [["Ag", "2e", 0.0689, 0.25, 0.0848], ["Sn", "2e", 0.2038, 0.25, 0.7818], ["Sb", "2e", 0.6805, 0.25, 0.6323], ["Te", "2e", 0.0871, 0.25, 0.3733], ["Te", "2e", 0.5782, 0.25, 0.3327], ["Te", "2e", 0.7304, 0.25, 0.9831]], "relaxed_in": "r²SCAN+rVV10", "starting_structure": "a calculated one from the Alexandria database"}, "values": {"sites": {"Sb": {"isomer_shift_mm_per_s": -5.87, "quadrupole_coupling_mm_per_s": 0.75, "Vzz_1e21_V_per_m2": -1.72, "asymmetry": 0.17, "Vzz_axis": "at 39° to its shortest bond (to Te)"}}}, "ground_state": {"method": "r²SCAN+rVV10", "program": "dft", "energy_above_hull_meV_per_atom": 52, "magnetic_order": "none"}, "notes_on_the_results": {"notes": ["By Löwdin's projections, Sb's valence shell holds 1.91 s and 2.76 p electrons, of which the p orbital along the axis of Vzz holds 0.93 electrons, and the two across it 0.91 each on average. These counts move charge from anions to cations, so they compare only between sites with like neighbours, and to about 0.03 electron. In our tests an imbalance of under 0.2 electron followed the gradient poorly. In a few test crystals an s electron was worth about −19 mm/s of shift, and a p electron +1."]}, "run_times": {"this_property": ["r²SCAN+rVV10 single point with electric field gradients (12 atoms, 120 k-points): 11 s on 16 vCPUs (AMD EPYC).", "r²SCAN+rVV10 single point (12 atoms, 120 k-points): 17 s on 16 vCPUs (AMD EPYC).", "Together these used 7.5 vCPU-minutes."]}}